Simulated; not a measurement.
{"material": "Fe(110) on Co-ended CoSi(111) (FeSi structure)", "family": "metal films on silicides and a germanide", "design": {"metal": "Fe(110)", "substrate": "CoSi(111):Co"}, "interface": "Fe(110) on Co-ended CoSi(111) (FeSi structure)", "metal_structure": "bcc", "model": "A clean film on a clean face, at 0 K. It is strained to a common cell with at least six of its atoms to a layer, and never to a smaller one or a multiple of that, even where the two lattices match, so it usually meets the face at many different sites. The work of adhesion is the work to part them, or twice the metal's surface energy if that is less. The contact angle follows from it by the Young–Dupré equation.", "method": "r²SCAN+rVV10 with PAW at 450 eV, in the DFT code. The learned potential PET-MAD searched for the face's reconstruction and the film's placing, and DFT relaxed the lowest that it found, with the ceramic's lower half held and the film's outer layers rigid. There is no dipole correction. Each material's crystal and surface energy, and an insulator's band edges, were calculated once beforehand, and aren't among this design's timed runs.", "check_against_measurements": {"summary": "No measurement of wetting was found for these crystals, so the values are unchecked. On insulating oxides and halides, the same method's changes were 0.73 J/m² off, against 0.84 for predicting none.", "properties": {}}, "warnings": ["This face's ending names its highest atoms, or an ionic crystal's highest cation, which needn't make up its whole outer plane.", "PET-MAD has no spin and distorts iron films, so this placing is little better than random. A defect left in the film can lower the work by about 0.25 J/m².", "The pair was screened for reactions by a potential with no spin, which can miss this metal's."], "caution": "Some of these results are doubtful; see the notes after them.", "work_of_adhesion_J_per_m2": 3.6, "work_to_part_J_per_m2": 3.6, "work_to_part_before_sides_relax_J_per_m2": 4.8, "work_to_part_by_PET_MAD_J_per_m2": 4.65, "given_back_as_sides_relax_J_per_m2": {"film": 1.0, "ceramic": 0.2}, "contact_angle_degrees": 74, "metal_surface_energy_J_per_m2": 2.84, "ceramic_surface_energy_mean_of_both_faces_J_per_m2": 2.83, "first_layer_above_highest_ceramic_atom_angstrom": 0.98, "first_layer_to_nearest_ceramic_atom": {"Fe–Co": {"least_angstrom": 2.25, "mean_angstrom": 2.61, "film_atoms": 11, "film_atoms_near_the_least": 5, "near_means_within_angstrom": 0.35}, "Fe–Si": {"least_angstrom": 2.31, "mean_angstrom": 2.4, "film_atoms": 11, "film_atoms_near_the_least": 11, "near_means_within_angstrom": 0.35}}, "in_the_top_angstrom_of_a_cell_of_the_bare_face": "1 Co and 3 Si", "area_angstrom2": 66.3, "film_principal_strains": [0.0563, -0.0094], "angle_as_laid_between_film_shortest_in_plane_bond_and_face_shortest_repeat_degrees": 10.9, "k_mesh": [4, 3, 1], "crystals": ["CoSi is indexed in P213, with a = 4.376 Å, as DFT relaxed it. It started from the Crystallography Open Database's entry 1010036, which PET-MAD relaxed first."], "structure_relaxed_by_PET_MAD": {"cell_angstrom": [[6.188, 0.0, 0.0], [-0.0, 10.718, 0.0], [0.0, 0.0, 27.479]], "elements": ["Co", "Co", "Si", "Si", "Si", "Si", "Si", "Si", "Co", "Co", "Co", "Co", "Co", "Co", "Si", "Si", "Co", "Co", "Si", "Si", "Si", "Si", "Si", "Si", "Co", "Co", "Co", "Co", "Co", "Co", "Si", "Si", "Co", "Co", "Si", "Si", "Si", "Si", "Si", "Si", "Co", "Co", "Co", "Co", "Co", "Co", "Si", "Si", "Co", "Co", "Si", "Si", "Si", "Si", "Si", "Si", "Co", "Co", "Co", "Co", "Co", "Co", "Si", "Si", "Fe", "Fe", "Fe", "Fe", "Fe", "Fe", "Fe", "Fe", "Fe", "Fe", "Fe", "Fe", "Fe", "Fe", "Fe", "Fe", "Fe", "Fe", "Fe", "Fe", "Fe", "Fe", "Fe", "Fe", "Fe", "Fe", "Fe", "Fe", "Fe", "Fe", "Fe", "Fe", "Fe", "Fe", "Fe", "Fe", "Fe", "Fe", "Fe", "Fe", "Fe", "Fe", "Fe", "Fe"], "positions_angstrom": [[6.303, 7.133, 15.411], [3.096, 1.775, 15.201], [3.746, 10.411, 14.707], [0.591, 5.036, 14.512], [4.091, 7.658, 14.568], [0.931, 2.271, 14.684], [1.414, 8.796, 14.525], [4.714, 3.318, 14.592], [5.505, 9.282, 13.819], [2.475, 3.933, 13.879], [2.165, 6.67, 13.871], [5.294, 1.236, 13.806], [4.652, 5.518, 13.906], [1.565, 0.174, 13.775], [6.179, 7.143, 13.065], [3.099, 1.785, 12.998], [3.084, 8.929, 12.743], [6.201, 3.566, 12.783], [3.665, 6.803, 12.112], [0.591, 1.455, 12.069], [0.965, 9.49, 12.063], [4.063, 4.138, 12.118], [4.623, 10.49, 12.076], [1.568, 5.136, 12.107], [5.528, 5.734, 11.336], [2.442, 0.373, 11.296], [5.292, 8.412, 11.323], [2.205, 3.072, 11.316], [1.54, 7.272, 11.326], [4.656, 1.93, 11.31], [3.094, 8.925, 10.47], [0.001, 3.581, 10.477], [0.0, 0.0, 10.261], [3.094, 5.359, 10.261], [0.584, 8.613, 9.543], [3.678, 3.254, 9.543], [0.979, 5.906, 9.544], [4.073, 0.547, 9.544], [4.626, 6.917, 9.543], [1.531, 1.558, 9.543], [2.424, 7.546, 8.772], [5.518, 2.187, 8.772], [2.23, 10.205, 8.772], [5.324, 4.846, 8.772], [4.63, 9.044, 8.772], [1.536, 3.684, 8.772], [0.0, 10.718, 8.02], [3.095, 5.359, 8.02], [0.0, 7.145, 7.8], [3.094, 1.786, 7.8], [3.645, 10.386, 6.868], [0.551, 5.026, 6.868], [4.078, 7.728, 6.869], [0.984, 2.369, 6.869], [1.56, 8.682, 6.868], [4.654, 3.323, 6.868], [5.581, 9.322, 6.369], [2.487, 3.963, 6.369], [2.189, 6.583, 6.369], [5.283, 1.224, 6.369], [4.607, 5.532, 6.368], [1.513, 0.172, 6.368], [0.001, 7.145, 5.5], [3.095, 1.786, 5.5], [5.31, 1.994, 16.388], [7.676, 2.483, 16.846], [5.907, 4.389, 16.532], [9.633, 3.991, 16.329], [8.11, 5.616, 16.241], [7.016, 8.496, 17.832], [10.445, 6.344, 16.527], [8.642, 7.868, 16.256], [6.124, 10.691, 15.861], [10.844, 9.008, 16.337], [8.194, -0.468, 16.237], [3.66, 0.588, 17.336], [7.485, 0.76, 18.186], [5.956, 2.917, 18.339], [9.79, 2.533, 18.115], [8.094, 4.258, 18.151], [6.479, 6.12, 17.995], [10.519, 4.87, 18.256], [8.795, 6.717, 18.216], [5.46, 10.285, 18.178], [11.024, 7.815, 18.298], [9.206, 9.288, 18.125], [5.103, 1.586, 19.96], [7.353, 2.56, 19.96], [5.665, 4.509, 19.96], [9.603, 3.535, 19.96], [7.916, 5.484, 19.96], [6.228, 7.432, 19.96], [10.166, 6.458, 19.96], [8.478, 8.407, 19.96], [6.79, 10.355, 19.96], [10.728, 9.381, 19.96], [9.041, 0.612, 19.96], [4.821, 0.124, 21.978], [7.072, 1.099, 21.978], [5.384, 3.048, 21.978], [9.322, 2.073, 21.978], [7.634, 4.022, 21.978], [5.946, 5.971, 21.978], [9.884, 4.996, 21.978], [8.197, 6.945, 21.978], [6.509, 8.894, 21.978], [10.447, 7.92, 21.978], [8.759, 9.868, 21.978]]}, "structure_relaxed_by_DFT": {"cell_angstrom": [[6.188, 0.0, 0.0], [-0.0, 10.718, 0.0], [0.0, 0.0, 27.479]], "elements": ["Co", "Co", "Si", "Si", "Si", "Si", "Si", "Si", "Co", "Co", "Co", "Co", "Co", "Co", "Si", "Si", "Co", "Co", "Si", "Si", "Si", "Si", "Si", "Si", "Co", "Co", "Co", "Co", "Co", "Co", "Si", "Si", "Co", "Co", "Si", "Si", "Si", "Si", "Si", "Si", "Co", "Co", "Co", "Co", "Co", "Co", "Si", "Si", "Co", "Co", "Si", "Si", "Si", "Si", "Si", "Si", "Co", "Co", "Co", "Co", "Co", "Co", "Si", "Si", "Fe", "Fe", "Fe", "Fe", "Fe", "Fe", "Fe", "Fe", "Fe", "Fe", "Fe", "Fe", "Fe", "Fe", "Fe", "Fe", "Fe", "Fe", "Fe", "Fe", "Fe", "Fe", "Fe", "Fe", "Fe", "Fe", "Fe", "Fe", "Fe", "Fe", "Fe", "Fe", "Fe", "Fe", "Fe", "Fe", "Fe", "Fe", "Fe", "Fe", "Fe", "Fe", "Fe", "Fe"], "positions_angstrom": [[6.234, 7.163, 15.564], [3.09, 1.788, 15.068], [3.684, 10.365, 14.684], [0.626, 5.089, 14.552], [4.073, 7.673, 14.644], [0.944, 2.258, 14.604], [1.445, 8.752, 14.596], [4.667, 3.353, 14.579], [5.502, 9.26, 13.825], [2.47, 3.973, 13.892], [2.186, 6.649, 13.95], [5.282, 1.25, 13.793], [4.676, 5.529, 13.942], [1.533, 0.126, 13.809], [6.19, 7.144, 13.103], [3.09, 1.785, 12.92], [3.083, 8.919, 12.8], [6.203, 3.578, 12.798], [3.669, 6.797, 12.139], [0.584, 1.456, 12.059], [0.96, 9.472, 12.068], [4.066, 4.152, 12.114], [4.624, 10.481, 12.065], [1.567, 5.144, 12.11], [5.537, 5.744, 11.342], [2.436, 0.35, 11.287], [5.282, 8.401, 11.325], [2.196, 3.076, 11.301], [1.542, 7.278, 11.342], [4.66, 1.937, 11.29], [3.092, 8.913, 10.501], [0.001, 3.589, 10.499], [0.0, 0.0, 10.261], [3.094, 5.359, 10.261], [0.584, 8.613, 9.543], [3.678, 3.254, 9.543], [0.979, 5.906, 9.544], [4.073, 0.547, 9.544], [4.626, 6.917, 9.543], [1.531, 1.558, 9.543], [2.424, 7.546, 8.772], [5.518, 2.187, 8.772], [2.23, 10.205, 8.772], [5.324, 4.846, 8.772], [4.63, 9.044, 8.772], [1.536, 3.684, 8.772], [0.0, 10.718, 8.02], [3.095, 5.359, 8.02], [0.0, 7.145, 7.8], [3.094, 1.786, 7.8], [3.645, 10.386, 6.868], [0.551, 5.026, 6.868], [4.078, 7.728, 6.869], [0.984, 2.369, 6.869], [1.56, 8.682, 6.868], [4.654, 3.323, 6.868], [5.581, 9.322, 6.369], [2.487, 3.963, 6.369], [2.189, 6.583, 6.369], [5.283, 1.224, 6.369], [4.607, 5.532, 6.368], [1.513, 0.172, 6.368], [0.001, 7.145, 5.5], [3.095, 1.786, 5.5], [5.508, 2.058, 16.429], [7.774, 2.592, 16.82], [5.943, 4.479, 16.601], [9.864, 3.631, 16.712], [8.173, 5.362, 16.531], [6.931, 8.748, 18.409], [10.44, 6.232, 16.581], [8.581, 7.845, 16.545], [6.014, 10.648, 15.747], [10.748, 8.995, 16.568], [8.08, -0.55, 16.496], [3.738, 0.669, 16.915], [7.548, 0.962, 18.554], [5.808, 3.009, 18.638], [9.748, 2.087, 18.706], [8.017, 4.041, 18.658], [6.37, 5.982, 18.483], [10.31, 4.957, 18.649], [8.632, 6.815, 18.648], [5.334, 10.7, 18.547], [10.848, 7.793, 18.598], [9.22, 9.677, 18.627], [5.528, 1.512, 20.579], [7.778, 2.486, 20.579], [6.09, 4.435, 20.579], [10.028, 3.461, 20.579], [8.34, 5.41, 20.579], [6.653, 7.358, 20.579], [10.59, 6.384, 20.579], [8.903, 8.333, 20.579], [7.215, 10.282, 20.579], [11.153, 9.307, 20.579], [9.465, 0.538, 20.579], [5.246, 0.051, 22.598], [7.496, 1.025, 22.598], [5.809, 2.974, 22.598], [9.747, 1.999, 22.598], [8.059, 3.948, 22.598], [6.371, 5.897, 22.598], [10.309, 4.922, 22.598], [8.622, 6.871, 22.598], [6.934, 8.82, 22.598], [10.872, 7.846, 22.598], [9.184, 9.794, 22.598]]}, "notes_on_the_results": {"warnings": ["The first layer's atoms have moved sideways against one another by 0.7 Å in rms, so that layer has turned or rearranged under the rest of the film, and the results are for that structure. In PET-MAD this placing takes 4.65 J/m² to part, against a median of 4.51 for all 16.", "Some of the ceramic's atoms have moments in the joined cell, so its bare slab was relaxed with spin too, from those moments. That lowered it by 0.30 J/m², with moments that ended at up to 0.88 μB. The work to part allows for this, though only roughly, since the two cells' moments needn't be arranged alike. The ceramic's surface energy doesn't.", "The ceramic's top, from which the height is taken, is at its highest Co, and 0.45 Å above the bare face's. Of the atoms in its outer 1 Å, 1 of 2 Co has risen by 0.45 Å. The rest have kept their heights within 0.1 Å.", "Relaxed from where they part, the two sides would give 4.00 J/m². The work to part is less, since a side lies lower when it's relaxed as it was first made.", "In every placing that PET-MAD tried, some atom left its layer, so this interface is not abrupt."]}, "run_times": ["search of a film's placings with PET-MAD (108 atoms): 137 s on 16 vCPUs (AMD EPYC).", "r²SCAN+rVV10 relaxation of a slab (108 atoms): 2,770 s on 60 vCPUs (AMD EPYC).", "r²SCAN+rVV10 relaxation of a slab, 5 runs (44 to 64 atoms): 103 to 1,432 s each on 16 vCPUs (AMD EPYC)."]}